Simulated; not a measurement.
{"formula": "HfZr2Cu3Al3", "space_group": "Amm2", "property": "optical response and colour of a metal", "method": {"name": "r²SCAN", "program": "dft", "known_error": "In our tests on 21 metals, its reflectance near 633 nm missed the measured one by 4 percentage points in the median, but by 19 to 28 in copper, TiN and AuAl₂, and in an earlier test by 38 in VN."}, "notes": ["The spectrum is that of independent particles, without local fields or spin–orbit coupling. The free electrons' damping isn't calculated, but taken as 0.1 eV. The transitions between bands are smeared by 0.1 eV, and their lifetimes, which would smooth peaks and dips, are left out.", "A reflectance is a flat surface's at normal incidence, and the colour is that of its mirror reflection in daylight. They and ε are means over polarisations. The film is free-standing and has that mean ε, and the sunlight is AM1.5G. The sphere is far smaller than the wavelength, and a value for a range is a mean over photon energy.", "r²SCAN puts the filled d bands of Cu too high, so any transitions from them begin too low, in a true metal by some tenths of an eV.", "The lowest plasmon is taken as the first energy at which ε₁ rises through zero with an ε₂ under 2, or under 5 if that zero is sharp. The strongest peak of energy loss can lie far higher. Over 8 eV ε₁ often grazes zero, so the plasmon can be many eV wide, and another zero could have counted. Its energy hasn't been tested against measurement."], "values": {"unscreened_plasma_energy_of_free_electrons_eV": 1.97, "least_unscreened_plasma_energy_over_polarisations_eV": 1.88, "polarisation_of_plasmon_and_onset": "along a", "lowest_plasmon_eV": 15.75, "interband_onset_eV": null, "reflectance_percent": {"450 nm": 54, "550 nm": 56, "633 nm": 53, "650 nm": 53}, "permittivity_at_633_nm": {"ε1": 3.4, "ε2": 22}, "interband_ε2": {"0.5 eV": 44, "0.75 eV": 47, "1 eV": 49, "1.25 eV": 37, "1.5 eV": 29, "2 eV": 23, "3 eV": 14, "5 eV": 11}, "colour_CIELAB": {"L*": 79, "a*": -2, "b*": 1, "C*": 2}, "sunlight_absorbed_by_an_opaque_piece_percent": 42, "daylight_through_a_10_nm_film_percent": 20, "width_of_hyperbolic_range_eV": 0.0, "absorption_of_a_small_sphere_in_water_um2_per_um3": {"400 to 700 nm": 14, "700 to 1350 nm": 4.3}, "mean_interband_ε2_from_800_to_2500_nm": 42}, "structure": {"cell": {"a": 3.962, "b": 11.292, "c": 6.58}, "sites": [["Hf", "2a", 0, 0, 0], ["Zr", "4d", 0, 0.2087, 0.3736], ["Cu", "2a", 0, 0, 0.5872], ["Cu", "4e", 0.5, 0.1646, 0.0812], ["Al", "2b", 0.5, 0, 0.3374], ["Al", "4e", 0.5, 0.1236, 0.7051]], "relaxed_in": "r²SCAN", "starting_structure": "a calculated one from the Open Quantum Materials Database"}, "ground_state": {"method": "r²SCAN", "program": "dft", "energy_above_hull_meV_per_atom": 0, "magnetic_order": "none"}, "notes_on_the_results": {"notes": ["The free electrons' plasma energy is 1.97 eV (2.1 along a, 1.9 along b and 1.9 along c). The plasmon is given for light polarised along a, where the crystal conducts best. That polarisation's ε₁ first rises through zero at 0.55 eV, but with an ε₂ of 47 that is too damped to count as a plasmon. The lowest zero that is sharp, or has little loss, is the plasmon at 15.75 eV.", "Up to 8 eV, the mean ε₂ of the transitions between bands has a local peak of 12 at 5.3 eV. For light polarised along a, the ε₂ of the transitions between bands is already over 1 at 0.3 eV, the lowest energy that is looked at, so no onset is given. A clear window, in which it stays under 1 just above the plasmon, is looked for only where the plasmon lies under 5 eV.", "The absorption of a small sphere of it in water has no strong, clear peak between 0.5 and 5 eV, but rises to 41 μm² per μm³ by 5 eV. The sphere's plasmon needs ε₁ near −3.5 and a small ε₂.", "From 3.36 eV to 4.17 eV, ε₁ is negative for one polarisation and positive for another, and that is the widest of several such stretches. But to count as hyperbolic it has to be larger in size than ε₂ in both, and no such range is 0.05 eV wide. Within that stretch it comes nearest at 3.48 eV, where ε is 1.6 + 8.0i along a, −1.7 + 10i along b and −2.0 + 9.6i along c."]}, "run_times": {"this_property": ["r²SCAN single point with independent-particle optics (9 atoms, 384 k-points, 96-point k-mesh for the optics, 120 bands, k·p interpolation between the k-points): 66 s on 4 vCPUs (AMD EPYC)."]}}